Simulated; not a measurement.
{"material": "amorphous SiO₂/largely crystalline HfO₂ with an oxide layer of 50% In and 50% Li", "family": "dipole layers between amorphous silica and largely crystalline hafnia", "design": {"dopant": "Li", "codopant": "In", "share": 50}, "added_cations_1e14_per_cm2": {"In": 3.63, "Li": 3.63}, "method": "Learned potentials made this structure. NEP89 quenched the two films, and PET-MAD relaxed them, and then, with every mass set to 25 u, melted the middle of the stack at 5000 K, held it at 3200 K for 4.5 ps, cooled it to 1400 K in 9 ps and then to 100 K, and relaxed it. r²SCAN at 500 eV (PAW, Γ point, dipole correction) then relaxed it for up to 12 steps, towards 0.12 eV/Å. Atoms tagged 0 stayed where the potentials put them, and those tagged 2 moved as one body. The undoped stacks' and crystalline oxides' values were calculated beforehand in the DFT code, with the same PAW files. A threshold shift is the vacuum step of a blank, which is the same stack with a layer of HfO₂, less this stack's.", "check_against_measurements": "This method missed its check: for six elements, differences between mean shifts were 0.32 V off, where 0.25 was allowed and predicting no change gives 0.44. That supports a large change's direction, and not its size. The other quantities are unchecked. No measured shift was compared for In. No measured shift was compared for Li.", "limits": "There is no silicon channel, gate metal or fixed charge, and the layer was put at the interface by hand. The potentials have no explicit long-range electrostatics. PET-MAD's energies favour large dipoles more than r²SCAN's do, so it probably exaggerates differences between layers. The slab's free faces can set its gap. The melt's height is fixed by an assumed volume for each oxide, which the added thickness mostly repeats.", "note": "This is one small glass. Its step scatters from glass to glass by 0.6 to 1.2 V, depending on the layer, so only the mean of many is a prediction. A state's shares are as the DFT code divides it among the atoms, and another division would give other shares.", "zero_of_the_shifts": "The blank only adds HfO₂ to HfO₂, which should shift nothing, yet its vacuum step lies 0.26 ± 0.05 V from that of the stack with no layer, for an unknown cause. So the zero of these shifts is unsure by about that much, and those from the blank were mostly more negative than the measured ones.", "threshold_shift_of_all_cells_V": {"mean": -0.662, "standard_error": 0.074, "cells": 127, "mean_from_the_stack_with_no_layer": -0.394}, "r2SCAN": {"vacuum_step_hafnia_less_silica_eV": -2.358, "slab_gap_eV": 2.627, "highest_filled_state_shares": {"Si": 0.05, "O": 0.93, "Hf": 0.0, "In": 0.0, "Li": 0.02}, "lowest_empty_state_shares": {"Si": 0.05, "O": 0.55, "Hf": 0.04, "In": 0.34, "Li": 0.01}, "threshold_shift_V": 0.878, "largest_force_left_eV_per_angstrom": 0.103, "dopants": {"In": {"effective_coordination_number": 4.45, "oxygen_bond_angstrom": 2.092, "share_of_its_oxygens_on_Si": 0.35, "share_of_its_oxygens_on_Hf": 0.7}, "Li": {"effective_coordination_number": 3.15, "oxygen_bond_angstrom": 1.978, "share_of_its_oxygens_on_Si": 0.67, "share_of_its_oxygens_on_Hf": 0.58}}, "Si_O_Si_bridges": 40, "oxygens_on_one_Si": 16, "O_O_bonds": 0}, "structure_from_the_learned_potentials": {"cell_angstrom": [10.5, 10.5, 28.0], "elements": "Si O Si O O O O O O Si O O Si O O O Si O O O Si O O O Si O O O O O Si O Si Si Si Si Si Si O O O O O Si Si O O O Si O O Si O Si Si O O Si O Si O O O O Si O O O O O Si O O Hf O O O O O O O O Hf Hf O Hf O O Hf O O O O O O O O O Hf Hf Hf Hf Hf Hf Hf O Hf O O O O O Hf Hf Hf Hf O O O Hf O O O Hf O O O Hf O O O O O Hf Hf O O O O Hf O Hf O O In O In Li Li O O In O O O O Li O Li In", "tags": "0010100110000100011111110000010100001110001101101101011001100100011011102112212211121121212121122212121112211112112122112222112222121221121212211111111111111111", "positions_angstrom": [[4.132, 8.754, 5.712], [2.688, 8.373, 5.011], [9.28, 1.343, 13.401], [7.721, 10.191, 6.074], [9.656, 10.492, 14.194], [3.812, 10.216, 6.32], [1.936, 1.716, 5.831], [4.105, 2.687, 10.072], [6.138, 4.199, 13.343], [5.612, 3.394, 6.424], [0.353, 2.418, 7.921], [10.269, 0.332, 6.427], [8.254, 7.881, 8.248], [9.663, 2.884, 10.071], [8.756, 3.938, 7.683], [3.432, 5.638, 8.131], [9.342, 2.672, 8.514], [10.213, 1.515, 12.101], [0.801, 1.665, 15.902], [6.417, 1.567, 9.783], [4.093, 8.982, 10.41], [6.624, 6.879, 11.804], [1.599, 3.121, 13.936], [1.509, 6.417, 9.83], [0.407, 1.832, 6.382], [3.043, 1.366, 8.1], [9.001, 9.326, 8.231], [4.945, 4.82, 6.001], [0.233, 7.231, 5.332], [5.541, 9.311, 13.097], [9.237, 6.753, 5.77], [3.615, 8.03, 9.26], [8.638, 3.799, 6.056], [2.546, 6.866, 8.756], [3.883, 5.871, 6.576], [1.753, 7.31, 5.858], [0.475, 2.992, 15.087], [1.97, 4.297, 12.89], [6.422, 4.09, 10.511], [9.83, 2.774, 5.555], [2.514, 5.866, 5.68], [5.71, 3.415, 8.028], [1.484, 5.754, 13.363], [4.386, 8.174, 13.198], [7.04, 8.724, 5.854], [8.748, 8.337, 14.858], [7.68, 1.084, 13.104], [8.46, 1.379, 8.036], [5.66, 3.006, 9.61], [1.631, 1.62, 10.312], [4.424, 7.41, 6.6], [10.203, 8.955, 14.456], [5.634, 8.903, 5.05], [7.062, 8.124, 10.942], [0.454, 2.462, 11.014], [9.16, 6.843, 7.393], [8.917, 5.226, 5.343], [3.122, 1.451, 9.697], [7.939, 7.493, 9.745], [3.354, 1.25, 6.532], [6.888, 8.104, 7.376], [0.39, 4.375, 15.91], [7.098, 3.296, 5.759], [4.581, 2.198, 6.02], [8.854, 0.055, 7.186], [3.557, 8.378, 11.83], [3.714, 0.051, 10.306], [1.863, 7.658, 7.477], [7.868, 9.247, 11.808], [5.776, 9.029, 10.381], [4.757, 4.907, 13.679], [8.114, 7.74, 5.108], [9.187, 1.526, 22.935], [9.362, 10.452, 18.905], [10.323, 4.696, 18.611], [6.378, 1.523, 22.985], [9.188, 5.028, 22.933], [8.342, 8.504, 19.239], [1.448, 3.274, 21.174], [3.943, 8.524, 22.936], [8.168, 6.878, 17.162], [0.67, 10.004, 18.313], [4.172, 10.378, 18.834], [10.482, 10.272, 22.562], [8.427, 5.457, 13.815], [3.984, 3.327, 18.839], [3.938, 1.53, 22.931], [2.629, 5.134, 19.308], [7.815, 1.525, 21.462], [7.917, 1.491, 19.344], [3.979, 6.774, 20.976], [2.458, 3.287, 17.495], [9.194, 8.526, 22.936], [2.998, 10.35, 17.224], [5.066, 1.791, 18.191], [3.935, 5.028, 22.937], [6.377, 5.024, 22.987], [3.973, 3.281, 20.976], [7.392, 5.086, 11.977], [5.232, 6.775, 22.562], [7.231, 9.53, 14.174], [2.566, 5.026, 21.46], [8.858, 3.293, 18.738], [1.393, 5.115, 17.511], [4.11, 6.582, 18.89], [6.698, 3.275, 21.173], [10.485, 6.775, 22.558], [0.888, 8.704, 15.476], [6.534, 10.488, 15.655], [0.515, 6.978, 17.96], [10.354, 1.848, 18.64], [9.224, 3.274, 20.979], [4.596, 6.935, 15.731], [1.552, 1.322, 17.675], [7.815, 5.025, 21.462], [7.118, 8.605, 17.19], [9.227, 10.273, 20.978], [1.128, 5.025, 22.984], [7.962, 5.034, 19.387], [9.2, 6.583, 18.794], [1.128, 1.524, 22.989], [6.384, 8.526, 22.988], [6.701, 10.274, 21.17], [5.227, 3.275, 22.56], [8.449, 10.203, 17.208], [5.976, 9.833, 18.338], [6.703, 6.776, 21.176], [5.235, 10.273, 22.56], [1.451, 10.275, 21.174], [3.978, 10.272, 20.979], [9.197, 5.416, 11.214], [9.228, 6.776, 20.976], [9.5, 2.67, 14.327], [2.57, 8.526, 21.462], [2.564, 1.525, 21.463], [2.817, 1.482, 19.386], [5.127, 4.894, 18.663], [1.454, 6.777, 21.168], [3.579, 4.3, 12.752], [10.478, 3.274, 22.562], [5.37, 7.424, 17.565], [7.819, 8.525, 21.463], [1.134, 8.523, 22.985], [3.143, 8.506, 19.238], [1.768, 8.544, 17.343], [0.17, 8.238, 13.084], [6.862, 1.273, 17.28], [8.047, 6.649, 15.244], [1.8, 7.637, 14.007], [3.534, 8.273, 14.586], [2.956, 6.634, 17.051], [6.774, 0.448, 11.318], [6.366, 7.89, 15.288], [7.959, 3.02, 16.985], [1.131, 3.832, 11.552], [4.5, 4.994, 15.283], [8.102, 3.88, 15.07], [4.794, 6.579, 13.435], [0.043, 5.463, 9.936], [10.064, 6.294, 12.838]]}, "structure_after_r2SCAN": {"cell_angstrom": [10.5, 10.5, 28.0], "elements": "Si O Si O O O O O O Si O O Si O O O Si O O O Si O O O Si O O O O O Si O Si Si Si Si Si Si O O O O O Si Si O O O Si O O Si O Si Si O O Si O Si O O O O Si O O O O O Si O O Hf O O O O O O O O Hf Hf O Hf O O Hf O O O O O O O O O Hf Hf Hf Hf Hf Hf Hf O Hf O O O O O Hf Hf Hf Hf O O O Hf O O O Hf O O O Hf O O O O O Hf Hf O O O O Hf O Hf O O In O In Li Li O O In O O O O Li O Li In", "tags": "0010100110000100011111110000010100001110001101101101011001100100011011102112212211121121212121122212121112211112112122112222112222121221121212211111111111111111", "positions_angstrom": [[4.132, 8.754, 5.712], [2.688, 8.373, 5.011], [9.145, 1.478, 13.443], [7.721, 10.191, 6.074], [9.538, 10.727, 14.378], [3.812, 10.216, 6.32], [1.936, 1.716, 5.831], [4.083, 2.686, 10.078], [5.927, 4.304, 13.596], [5.612, 3.394, 6.424], [0.353, 2.418, 7.921], [10.269, 0.332, 6.427], [8.254, 7.881, 8.248], [9.656, 2.901, 10.082], [8.756, 3.938, 7.683], [3.432, 5.638, 8.131], [9.342, 2.672, 8.514], [10.168, 1.617, 12.203], [0.324, 1.954, 16.122], [6.399, 1.567, 9.748], [4.045, 8.999, 10.433], [6.429, 6.871, 11.755], [1.33, 3.357, 14.152], [1.511, 6.396, 9.827], [0.407, 1.832, 6.382], [3.043, 1.366, 8.1], [9.001, 9.326, 8.231], [4.945, 4.82, 6.001], [0.233, 7.231, 5.332], [5.451, 9.42, 13.246], [9.237, 6.753, 5.77], [3.589, 8.03, 9.289], [8.638, 3.799, 6.056], [2.546, 6.866, 8.756], [3.883, 5.871, 6.576], [1.753, 7.31, 5.858], [0.104, 3.238, 15.197], [1.753, 4.473, 13.047], [6.342, 4.052, 10.606], [9.83, 2.774, 5.555], [2.514, 5.866, 5.68], [5.71, 3.415, 8.028], [1.205, 5.935, 13.429], [4.283, 8.3, 13.301], [7.04, 8.724, 5.854], [8.363, 8.62, 14.995], [7.584, 1.142, 13.062], [8.46, 1.379, 8.036], [5.633, 2.999, 9.61], [1.61, 1.7, 10.368], [4.424, 7.41, 6.6], [9.858, 9.127, 14.6], [5.634, 8.903, 5.05], [6.991, 8.092, 10.911], [0.42, 2.52, 11.073], [9.16, 6.843, 7.393], [8.917, 5.226, 5.343], [3.083, 1.468, 9.702], [7.866, 7.433, 9.718], [3.354, 1.25, 6.532], [6.888, 8.104, 7.376], [-0.021, 4.633, 16.007], [7.098, 3.296, 5.759], [4.581, 2.198, 6.02], [8.854, 0.055, 7.186], [3.546, 8.398, 11.878], [3.617, 0.052, 10.323], [1.863, 7.658, 7.477], [7.862, 9.2, 11.705], [5.714, 9.051, 10.4], [4.587, 5.095, 13.938], [8.114, 7.74, 5.108], [8.589, 1.678, 23.208], [8.708, 10.624, 19.13], [9.728, 4.816, 18.714], [5.78, 1.676, 23.258], [8.59, 5.18, 23.206], [7.744, 8.638, 19.53], [0.85, 3.427, 21.446], [3.345, 8.676, 23.209], [7.724, 6.99, 17.427], [-0.012, 10.156, 18.468], [3.544, 10.559, 19.109], [9.884, 10.425, 22.835], [8.054, 5.673, 14.035], [3.378, 3.488, 19.133], [3.34, 1.683, 23.204], [2.013, 5.298, 19.562], [7.217, 1.678, 21.735], [7.302, 1.642, 19.609], [3.381, 6.926, 21.249], [1.88, 3.458, 17.765], [8.596, 8.679, 23.208], [2.378, 10.539, 17.499], [4.468, 1.962, 18.508], [3.337, 5.18, 23.21], [5.779, 5.176, 23.259], [3.375, 3.434, 21.249], [7.177, 5.102, 12.104], [4.634, 6.927, 22.835], [6.844, 9.958, 14.547], [1.968, 5.178, 21.733], [8.239, 3.441, 18.966], [0.855, 5.282, 17.694], [3.49, 6.723, 19.144], [6.1, 3.427, 21.445], [9.887, 6.927, 22.83], [0.526, 8.792, 15.639], [6.048, 11.348, 15.522], [0.026, 7.124, 18.288], [9.725, 1.981, 18.877], [8.626, 3.426, 21.251], [4.179, 7.181, 15.948], [0.934, 1.508, 17.909], [7.217, 5.178, 21.734], [6.564, 8.626, 17.685], [8.629, 10.426, 21.251], [0.53, 5.178, 23.256], [7.411, 5.191, 19.667], [8.709, 6.673, 19.073], [0.53, 1.676, 23.262], [5.786, 8.679, 23.26], [6.103, 10.426, 21.443], [4.629, 3.428, 22.833], [7.72, 10.324, 17.426], [5.301, 10.009, 18.505], [6.105, 6.928, 21.448], [4.637, 10.426, 22.833], [0.853, 10.428, 21.446], [3.38, 10.424, 21.252], [9.032, 5.399, 11.493], [8.63, 6.929, 21.248], [9.216, 2.87, 14.325], [1.972, 8.678, 21.735], [1.966, 1.678, 21.736], [2.18, 1.65, 19.652], [4.528, 5.047, 19.046], [0.856, 6.929, 21.441], [3.371, 4.54, 13.029], [9.88, 3.426, 22.835], [4.855, 7.472, 17.87], [7.221, 8.678, 21.736], [0.536, 8.676, 23.258], [2.544, 8.664, 19.496], [1.186, 8.709, 17.573], [-0.163, 8.388, 13.243], [6.197, 1.472, 17.451], [7.74, 6.908, 15.463], [1.54, 7.876, 13.948], [3.272, 8.43, 14.591], [2.461, 6.796, 17.218], [6.888, 0.409, 11.219], [5.896, 8.424, 15.739], [7.372, 3.196, 17.238], [1.06, 3.9, 11.663], [4.279, 5.24, 15.541], [7.478, 3.986, 15.079], [4.772, 6.762, 13.716], [0.108, 5.467, 10.332], [9.718, 6.439, 13.126]]}, "run_times": ["melt and quench of 2 cells with the learned potential PET-MAD, 64 runs (160 atoms): 4,083 to 8,524 s each on 4 vCPUs (AMD EPYC).", "r²SCAN relaxation, 127 runs (160 atoms): 105 to 904 s each on 16 vCPUs (AMD EPYC, Intel Xeon).", "HSE06 single point, 4 runs (160 atoms): 442 to 1,433 s each on 16 vCPUs (AMD EPYC, Intel Xeon)."]}